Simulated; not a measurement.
{"formula": "LiNbO2", "space_group": "P6_3/mmc", "property": "lattice thermal conductivity", "of": {"temperature_K": 600}, "method": {"name": "the phonons' Boltzmann equation with three-phonon, four-phonon and isotope scattering, and wave-like tunnelling between branches, on forces from r²SCAN", "program": "The DFT code, phono3py 4.13 and FourPhonon 1.3, with our own scripts for the force constants", "known_error": "In our test of r²SCAN near 300 K on 7 crystals with such strongly damped phonons, it was typically a factor of 1.4 from the measured value, and mostly too low."}, "notes": ["The conductivity is a mean over directions, for the perfect lattice as it is at 0 K, whether or not that survives to this temperature.", "The force constants were fitted to the forces in 78 randomly displaced supercells, with Born charges found by perturbation theory with r²SCAN.", "The strongest bonds set the cubic forces' share, which says little of a loosely held atom.", "The carriers' medians are weighted by the heat that each mode carries, and that of the free path needn't be the product of the other two. These medians follow whichever modes still carry the heat, so more scattering can raise them.", "The carriers' speed along a direction is only its part that way, and the figures that name no direction are of the mean.", "Branches are counted from the lowest at each wavevector.", "The phonons' mesh has 1,445 wavevectors, and a listed mode's share of the heat is that of all its equivalent wavevectors together. The modes nearest Γ also stand for the longer waves that the mesh misses, so their shares, and those of the lowest frequencies, depend on the mesh. The four-phonon rates are sampled at random, so the lifetime and share of a mode that is scattered mostly that way can be far off.", "Tunnelling between branches is in the conductivity, and is left out of the shares of the heat and of the medians. Tunnelling isn't calculated again for any figure in grains, with one isotope or without four-phonon scattering.", "The grains' walls are taken to scatter every phonon.", "Wavevectors q are in the reciprocal axes of the conventional cell.", "The remaining notes are on the crystal's structure and ground state.", "The gap in r²SCAN is typically 20 to 30% too narrow, by our tests."], "caution": "Some of these results are doubtful; see the notes after them.", "values": {"conductivity_W_per_m_K": 8.5, "conductivity_by_axis_W_per_m_K": {"a": 12, "b": 12, "c": 2.5}, "isotopically_pure_conductivity_W_per_m_K": 8.6, "conductivity_in_100_nm_grains_W_per_m_K": 7.5, "lattice_thermal_diffusivity_mm2_per_s": 2.1, "isochoric_heat_capacity_MJ_per_m3_K": 4.02, "heat_carriers": {"median_free_path_nm": 8.1, "median_speed_km_per_s": 4.4, "median_lifetime_ps": 1.8, "percent_of_heat_capacity_that_carries_half_the_heat": 3.7}, "heat_carriers_along_the_best_direction": {"median_speed_km_per_s": 3.8, "median_lifetime_ps": 1.8, "percent_of_heat_capacity_that_carries_half_the_heat": 2.4}, "heat_carriers_along_the_worst_direction": {"median_speed_km_per_s": 3.2, "median_lifetime_ps": 3.1, "percent_of_heat_capacity_that_carries_half_the_heat": 0.25}, "frequency_below_which_heat_is_carried_cm-1": {"50%": 185, "90%": 332}, "percent_of_heat_by_frequency_cm-1": {"0 to 100": 21, "100 to 200": 34, "200 to 300": 30, "300 to 400": 6, "400 to 500": 3, "500 to 600": 5, "over 600": 1}, "percent_of_heat_by_branch": {"1": 10, "2": 15, "3": 21, "4": 17, "5": 8, "6": 8, "7 to 24": 22}, "modes_that_carry_the_most_heat": [{"branch": 3, "at": "q = (1/17, 0, 0)", "equivalent_wavevectors": 6, "frequency_cm-1": 69, "speed_km_per_s": 8.7, "lifetime_ps": 7.5, "percent_of_heat": 3.0}, {"branch": 3, "at": "q = (1/17, 0, 1/5)", "equivalent_wavevectors": 12, "frequency_cm-1": 74, "speed_km_per_s": 8.0, "lifetime_ps": 4.0, "percent_of_heat": 2.2}, {"branch": 2, "at": "q = (1/17, 0, 0)", "equivalent_wavevectors": 6, "frequency_cm-1": 42, "speed_km_per_s": 5.3, "lifetime_ps": 12, "percent_of_heat": 1.8}, {"branch": 1, "at": "q = (1/17, 0, 1/5)", "equivalent_wavevectors": 12, "frequency_cm-1": 47, "speed_km_per_s": 4.9, "lifetime_ps": 8.5, "percent_of_heat": 1.7}, {"branch": 4, "at": "q = (1/17, 1/17, 0)", "equivalent_wavevectors": 6, "frequency_cm-1": 118, "speed_km_per_s": 8.3, "lifetime_ps": 5.9, "percent_of_heat": 1.5}, {"branch": 3, "at": "q = (1/17, 0, 2/5)", "equivalent_wavevectors": 12, "frequency_cm-1": 71, "speed_km_per_s": 5.0, "lifetime_ps": 8.4, "percent_of_heat": 1.4}, {"branch": 5, "at": "q = (2/17, 1/17, 1/5)", "equivalent_wavevectors": 24, "frequency_cm-1": 176, "speed_km_per_s": 7.5, "lifetime_ps": 2.0, "percent_of_heat": 1.4}, {"branch": 2, "at": "q = (1/17, 0, 1/5)", "equivalent_wavevectors": 12, "frequency_cm-1": 47, "speed_km_per_s": 4.9, "lifetime_ps": 6.2, "percent_of_heat": 1.3}], "heat_capacity_weighted_anharmonic_linewidth_percent_of_frequency": 4.5, "that_linewidth_without_four_phonon_scattering_percent": 1.9, "cubic_forces_at_classical_thermal_displacements_percent_of_harmonic": 16, "four_phonon_percent_of_heat_carrying_phonons_scattering": 24, "tunnelling_percent_of_conductivity": 3}, "structure": {"cell": {"a": 2.903, "c": 10.436}, "sites": [["Li", "2a", 0, 0, 0], ["Nb", "2c", "1/3", "2/3", 0.25], ["O", "4f", "1/3", "2/3", 0.6232]], "relaxed_in": "r²SCAN", "starting_structure": "a measured one from the Crystallography Open Database"}, "ground_state": {"method": "r²SCAN", "program": "dft", "energy_above_hull_meV_per_atom": 0, "magnetic_order": "none"}, "notes_on_the_results": {"notes": ["The conductivity would be 47% higher without four-phonon scattering, and unchanged in the relaxation-time approximation.", "Our own correction for the longest sound waves, which phono3py's mesh samples poorly, gives 5% of the conductivity.", "At 600 K its phonons are strongly damped. Heat then also shifts their frequencies, which is left out, and can change the value by a third or more.", "A separate calculation of its harmonic spectrum, by frozen waves, found no imaginary mode at its own wavevectors."]}, "run_times": {"this_property": ["Drawing of randomly displaced supercells: 1 s on 4 vCPUs (AMD EPYC).", "r²SCAN single point, 44 runs: from 5 s (24 atoms, 75 k-points) to 24 s (40 atoms, 24 k-points) on 16 vCPUs, summing to 7.8 min.", "r²SCAN single point, 38 runs: from 8 s (24 atoms, 36 k-points) to 23 s (24 atoms, 32 k-points) on 4 vCPUs, summing to 7.9 min.", "r²SCAN DFPT permittivity and Born charges with their ground state (8 atoms, 243 k-points, 400-point k-mesh for the field's response in a reduced basis): 2.2 min on 4 vCPUs (Intel Xeon).", "phono3py and FourPhonon, phonon Boltzmann transport with three-phonon scattering and randomly sampled four-phonon processes, after a fit of force constants to given forces (8 atoms, 1,445 three-phonon q-points): 4.2 min on 16 vCPUs (AMD EPYC).", "Together these used 3.9 vCPU-hours."]}}